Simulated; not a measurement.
{"formula": "Ti3Co4As4", "space_group": "Pm", "property": "band gap", "method": {"name": "HSE06, without phonons or spin–orbit coupling", "program": "dft", "known_error": "In our tests HSE06 closed several narrow gaps, of up to 0.3 eV, and an optical one of 0.75 eV. A zero can also be false where the real crystal has a lower symmetry."}, "notes": ["The run keeps the crystal's symmetry, so it could miss a gap that needs orbitals or charges to order.", "The remaining notes are on the crystal's structure and ground state.", "r²SCAN puts the magnetic metals Cr, Fe and Co too low in energy beside many of their compounds, so one that has been made can seem unstable, most of all where that element is among its competing phases.", "r²SCAN can give a metal moments that are too large, or that the real one lacks, and can choose the wrong order."], "caution": "The crystal's structure or ground state is in some doubt; see the notes after the results.", "structure": {"cell": {"a": 6.088, "b": 3.731, "c": 6.932, "beta": 90.67}, "sites": [["Ti", "1a", 0, 0, 0], ["Ti", "1a", 0.4902, 0, 0.8664], ["Ti", "1b", 0.5387, 0.5, 0.4869], ["Co", "1a", 0.3994, 0, 0.2397], ["Co", "1a", 0.8716, 0, 0.6308], ["Co", "1b", 0.1807, 0.5, 0.7421], ["Co", "1b", 0.6696, 0.5, 0.1235], ["As", "1a", 0.2393, 0, 0.5456], ["As", "1a", 0.7802, 0, 0.3093], ["As", "1b", 0.2822, 0.5, 0.0769], ["As", "1b", 0.7875, 0.5, 0.8035]], "relaxed_in": "r²SCAN", "starting_structure": "a calculated one from the Open Quantum Materials Database"}, "values": {"band_gap_eV": 0.0}, "ground_state": {"method": "r²SCAN", "program": "dft", "energy_above_hull_meV_per_atom": 134, "band_gap_eV": 0.0, "magnetic_order": "antiferromagnetic", "kind_of_order_is_decided_in_this_method": false}, "notes_on_the_results": {"notes": ["HSE06's result is from a start with a U on the d or f orbitals (but none in the result), which ends 2 meV per atom below the usual start, with no atom moved.", "The remaining notes are on the crystal's structure and ground state.", "The magnetic order is undecided, since the lowest states are too close to rank with confidence."]}, "run_times": {"this_property": ["HSE06 single point with band energies, 2 runs (22 atoms, 70 k-points, bands at 13 k-points, spin-polarised): 2.4 to 3.8 min each on 32 vCPUs (AMD EPYC).", "HSE06 single point (22 atoms, 70 k-points, spin-polarised): 2.9 min on 16 vCPUs (AMD EPYC).", "Together these used 4.1 vCPU-hours."]}}